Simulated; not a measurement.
{"formula": "CdCr2Se4", "space_group": "Fd-3m", "property": "sound speeds, the Debye temperature, and rough estimates of the thermal conductivity", "method": {"name": "Christoffel's equation for sound, starting from the crystal as relaxed in AM05", "program": "VASP 6.6.1", "run_in": "AM05", "by_quantity": ["Debye temperature, longitudinal speed of sound, transverse speed of sound: AM05, from the elastic constants"], "in_general": "The elastic constants, from strained cells in the ground state's own method, give the speeds and the Debye temperature. Cahill's model gives the conductivity of a glass, and Slack's formula a rough one for the crystal, with no scattering calculated and the anharmonicity guessed from Poisson's ratio. In our test on 51 measured crystals, with r²SCAN's elastic constants, Slack's was typically off by a factor of 2.6, either way. The ground state's own program gives the stresses. Our own scripts fit the elastic constants to them, and apply the published formulas."}, "values": {"longitudinal_sound_speed_of_a_polycrystal_in_km/s": 4.3, "shear_sound_speed_of_a_polycrystal_in_km/s": 2.12, "Debye_mean_of_the_sound_speeds_in_km/s": 2.37, "highest_sound_speed_in_any_direction_in_km/s": 4.5, "lowest_sound_speed_in_any_direction_in_km/s": 1.76, "acoustic_impedance_of_a_polycrystal_in_MRayl": 24.8, "Debye_temperature_from_the_elastic_constants_in_K": 252, "least_lattice_thermal_conductivity_at_300_K_by_Cahill's_model_in_W/(m_K)": 0.57, "lattice_thermal_conductivity_at_300_K_by_Slack's_formula_in_W/(m_K)": 1.4}, "structure": {"origin_choice": 2, "cell": {"a": 10.701}, "sites": [["Cd", "8a", 0.125, 0.125, 0.125], ["Cr", "16d", 0.5, 0.5, 0.5], ["Se", "32e", 0.2656, 0.2656, 0.2656]], "relaxed_in": "AM05", "starting_structure": "a measured one from the Crystallography Open Database"}, "notes_on_the_results": {"notes": ["Sound, from the elastic constants by VASP's AM05: in a polycrystal 4.30 km/s lengthwise and 2.12 in shear, from a bulk modulus of 72.0 GPa, a shear modulus of 26.0 GPa and a density of 5.77 g/cm³. Its acoustic impedance is 24.8 MRayl.", "The three waves' speeds in km/s are 4.07, 2.41 and 2.41 along a. Over all directions they range from 1.76 to 4.50.", "Debye temperature: 252 K, from a mean speed of 2.37 km/s, which is over the single crystal's directions and weights the slowest waves most.", "Cahill's model gives 0.57 W/(m K) at 300 K for the conductivity that its lattice would have as a glass, which is roughly the least that it could have.", "Slack's formula gives 1.4 W/(m K) at 300 K, for 14 atoms in the primitive cell and a Grüneisen parameter of 2.04, which is only guessed from Poisson's ratio, 0.34. No scattering of phonons was calculated."]}, "run_times": {"this_calculation": ["The learned potential PET-OMat, finite-difference Hessian to precondition DFT's relaxation, 3 runs (14 atoms): 11 to 13 s each on 4 vCPUs (AMD EPYC), summing to 36 s.", "VASP, AM05 relaxation in a fixed cell for the elastic constants, 3 runs (14 atoms, 8×8×8 k-mesh, spin-polarised): from 6.9 min (2 steps) to 32 min (3 steps) on 16 vCPUs (Intel Xeon), summing to 69 min.", "Together these used 18 vCPU-hours."]}}